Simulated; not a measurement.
{"fragment": "HCl", "formula": "HCl", "covered_by": "Cl*, 10 in the cell, or 8.0 a nm²", "face": "tetragonal WSi₂(112)", "about": "Part of a network of reactions for the thermal atomic layer deposition of WSi2 on itself. The slab was cut from the crystal at rev-vdW-DF2's lattice (a = 3.226, c = 7.858 Å), and is 8.4 Å thick, with its lowest 57% of atoms held and Si outermost. In rev-vdW-DF2 it had the lowest surface energy of 19 endings of 9 low-index faces that aren't polar, each in its smallest cell, at chemical potentials midway between those of the film's equilibria with its two neighbouring solids. In rev-vdW-DF2's tests of this slab with Cl, CO and an adatom, a finer k-mesh than the energies' moved an energy of adsorption by up to 0.005 eV (0.3%), a wider cell (where the site was the same) by 0.04 eV (2.4%), and more held layers by 0.09 eV (5.5%), where the percentages are of those energies' mean size. Its outer atoms shift off their symmetric places, in patterns that lie within 0.02 eV a cell of one another. The film is taken to be this form of the crystal, though it may grow in another, or be amorphous.", "method": "Plane-wave PAW DFT in our DFT code. rev-vdW-DF2 made the structures and vibrations, from starts that learned potentials proposed, and r²SCAN+rVV10, optB88-vdW and RPBE are single points on those structures. optB88-vdW is close kin to rev-vdW-DF2, so their agreement shows little. RPBE has no dispersion, so it binds large fragments too weakly, to the slab and to each other. A star marks what is adsorbed. Energies are electronic, with no zero-point energy unless they say so. PET-MAD ran with D3 dispersion. The slab is W24Si60, with its lowest 48 atoms held, in a cell of 1.24 nm² by 25 Å, with a dipole correction. Its k-mesh is 2×2 shifted for structures and 3×3 for energies, which are extrapolated from a Gaussian smearing of 0.2 eV. Each energy had a search for lower electronic states. rev-vdW-DF2's also tested for a magnet, and the other methods have spin only where it found one. In a bond or a structure the slab's atoms are marked (s) and the layer's (l), and z is from the slab's highest atom under the layer alone. Atoms count as bonded within 1.22 times the sum of their covalent radii plus 0.1 Å, and hollows of different stacking aren't told apart. Wavenumbers are with the slab held still, so by the reduced mass the stretch of a bond to one of its atoms is too low, by up to about half where that atom is much the lighter. The layer is held still too, so the stretch of a heavy atom's bond to one of its light atoms can be several times too low. The layer's copies are spectators, and whatever the equation names is added to them. Every structure has that same count, which stay whole on the slab but are arranged anew, and its energy is taken against the layer alone, as its own search arranged it, which needn't be the lowest way. What is added can squeeze the spectators into the rest of a small cell, which can cost more than on a wide face at this coverage. Only a metal atom that is added, bare or in a complex, may bond to spectators, and not if one of its ligands is their like. Any other bond to one counts as another species, and so as another step. Whether such a layer would form, or last at a process's temperature, isn't tested here.", "the_layer_alone_in_rev-vdW-DF2": {"copies_by_their_bonds": {"Cl to 1 Si": 9, "Cl to 1 Si and 1 W": 1}, "it_rebuilds_the_face": "It moves atoms of the slab by up to about 1.8 Å."}, "known_errors": ["Against 9 binding energies of H, O and small molecules on Ru, Rh and Ir, derived from measurements, the mean absolute error was 0.33 eV (29% of the mean size) in rev-vdW-DF2, 0.49 (43%) in r²SCAN+rVV10, 0.33 (29%) in optB88-vdW and 0.29 (25%) in RPBE. In rev-vdW-DF2, all of them were too strong. RPBE's error is mostly that of NH₃ and two alkanes, which it binds too weakly or not at all. In rev-vdW-DF2, 7 differences between them of over 0.2 eV (0.61 on average) were 25% off, and 100% had the right sign. So rev-vdW-DF2 missed our pass mark (0.2 eV and 25%, with differences under 50% off and 85% right in sign). Trends between faces are barely tested. No measured case had a halogen, a precursor or a large ligand, or was on Mo or a compound.", "That check is of clean faces. Among spectators only two values were checked, water's binding among O on Ru and CO's barrier to burning among O on Rh (with 0.44 of a layer, against the measured 0.5), and the mean absolute error was 0.18 eV (20% of the mean size) in rev-vdW-DF2, 0.33 (37%) in r²SCAN+rVV10, 0.18 (21%) in optB88-vdW and 0.27 (30%) in RPBE. These are too few for a pass.", "A lower arrangement may exist. A fragment that is no step's reactant has seldom had such a start.", "Of 161 random states and tops on covered faces, a search twice as long from another seed found one lower by over 0.1 eV for 29 (18%), by 1.12 eV at most, and only a higher one for 25. It found one for 1 of the 2 that had none.", "In 14 random cases with no spin in the narrower cells, VASP's r²SCAN+rVV10 gave the saddles' heights over their two ends within 0.008 eV of this program's on average (1.0% of their mean size), and 0.04 eV at worst."], "search": "The learned potential PET-MAD relaxed 124 starts, and then 64 changes to the lowest. Some were set aside, as a spectator rose out of contact with the slab (6 starts); it broke up (4 starts); one of the slab's atoms left its site (2 starts). Another learned potential relaxed the lowest again. DFT relaxed 5 of the proposed structures.", "reaction": "HCl(g) → HCl*", "its_energy_eV": {"covered": {"rev-vdW-DF2": -0.23, "r²SCAN+rVV10": -0.24, "optB88-vdW": -0.29, "RPBE": 0.1, "range": "0.39 eV, 181% of their mean size (0.06 eV without RPBE)", "signs": "differ, but only by RPBE's"}, "clean": {"rev-vdW-DF2": -0.27, "r²SCAN+rVV10": -0.29, "optB88-vdW": -0.3, "RPBE": 0.02}}, "rise_from_the_clean_face_eV": {"rev-vdW-DF2": 0.04, "r²SCAN+rVV10": 0.05, "optB88-vdW": 0.01, "RPBE": 0.08, "range": "0.07 eV, of values near zero (0.04 eV without RPBE)", "signs": "too near zero to tell"}, "in_rev-vdW-DF2": {"bonded": "it lies clear of the slab", "bonded_on_the_clean_face": "no bond to the slab", "bonds_to_the_slab_Å": "none, and the nearest contact is 3.72 Å", "own_bonds_Å": {"Cl1–H2": 1.3}, "bader_charge_e": -0.01, "bader_charges_e": {"Cl1": -0.3, "H2": 0.29}, "work_function_eV": {"the_layer_alone": 5.77, "with_it": 5.88}, "wavenumbers_cm-1": "36 47 60 243 264 2739", "to_the_nearest_spectators_Å": ["H2–Cl(l) 2.50", "Cl1–Cl(l) 3.62", "Cl1–Cl(l) 3.70"], "structure_Å": "Cl1 0.00 0.00 2.63; H2 -0.66 -1.08 2.34; Cl(l) -2.03 -2.90 1.30; Cl(l) -2.24 0.95 -0.06; Cl(l) 0.96 -2.36 -0.05"}, "notes_on_the_results": {"doubts": ["HCl*, with the layer, moves an atom of the slab by about 1.71 Å, so it doesn't simply lie on the face as that was cut."]}, "run_times": ["a search for a fragment's layers with the learned potential PET-MAD (102 atoms): 2,910 s on 16 vCPUs (AMD EPYC).", "anneals by molecular dynamics, and relaxations with a learned potential, and not DFT (94 atoms): 142 s on one shared H100.", "relaxations with a learned potential, and not DFT, 2 runs (94 to 96 atoms): 2 to 3 s each on one shared H100.", "rev-vdW-DF2 relaxation of a slab in our DFT code, 10 runs (94 to 96 atoms): 53 to 283 s each on 16 vCPUs (AMD EPYC, Intel Xeon).", "rev-vdW-DF2 single point on a slab in our DFT code, with a search for lower electronic states, 5 runs (94 to 96 atoms): 21 to 434 s each on 16 vCPUs (AMD EPYC).", "a search for a fragment's poses with the learned potential PET-MAD (86 atoms): 154 s on 16 vCPUs (AMD EPYC).", "a search for a fragment's poses among spectators with the learned potential PET-MAD (96 atoms): 781 s on 16 vCPUs (AMD EPYC).", "r²SCAN+rVV10 single point on a slab in our DFT code, with a search for lower electronic states, 3 runs (94 to 96 atoms): 119 to 152 s each on 16 vCPUs (AMD EPYC).", "optB88-vdW single point on a slab in our DFT code, with a search for lower electronic states, 3 runs (94 to 96 atoms): 47 to 61 s each on 16 vCPUs (AMD EPYC, Intel Xeon).", "RPBE single point on a slab in our DFT code, with a search for lower electronic states, 3 runs (94 to 96 atoms): 23 to 53 s each on 16 vCPUs (AMD EPYC).", "rev-vdW-DF2 force constants of an adsorbate by finite differences in our DFT code (96 atoms): 158 s on 16 vCPUs (AMD EPYC)."]}